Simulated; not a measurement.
{"formula": "V2Fe5SiB2", "space_group": "P4/mbm", "property": "altermagnetism and spin splitting", "method": {"name": "r²SCAN", "program": "dft", "known_error": "Its classing of a given order agreed with a second analysis for all 137 antiferromagnets in our tests, so it is as sure as the calculated order and structure."}, "notes": ["In the calculated order, spins are parallel out to 2.74 Å, and opposed in all of the V–V pairs at 4.17 Å and in half at 4.38 Å. The real crystal's pattern can be another.", "The remaining notes are on the crystal's structure and ground state.", "r²SCAN puts the magnetic metals Cr, Fe and Co too low in energy beside many of their compounds, so one that has been made can seem unstable, most of all where that element is among its competing phases."], "caution": "The crystal's structure or ground state is in some doubt; see the notes after the results.", "values": {"is_altermagnet": false, "largest_spin_moment_within_a_sphere_μB": 0.25}, "structure": {"cell": {"a": 8.4, "c": 2.743}, "sites": [["V", "4g", 0.1755, 0.6755, 0], ["Fe", "2c", 0, 0.5, 0.5], ["Fe", "8j", 0.0693, 0.2126, 0.5], ["Si", "2a", 0, 0, 0], ["B", "4g", 0.376, 0.876, 0]], "relaxed_in": "r²SCAN", "starting_structure": "a calculated one from the Alexandria database"}, "ground_state": {"method": "r²SCAN", "program": "dft", "energy_above_hull_meV_per_atom": 184, "magnetic_order": "antiferromagnetic", "kind_of_order_is_decided_in_this_method": false}, "notes_on_the_results": {"notes": ["It isn't an altermagnet, since an inversion takes one spin's atoms to the other's, which makes the two spins' bands the same at every k-point. None of the orders that were searched is one.", "The remaining notes are on the crystal's structure and ground state.", "The magnetic order is undecided, since the lowest states are too close to rank with confidence. DFT often gives a metal weak moments that the real one lacks, so this one's may not be real."]}}